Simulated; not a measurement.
{"formula": "PtCu2Au3", "space_group": "C2/m", "property": "relaxed structure and formation energy", "method": {"name": "r²SCAN", "program": "dft", "known_error": "On alloys and other crystals with few anions or none in our tests, it missed measured formation enthalpies by 0.05 eV per atom and volumes by 1.5% on average. Its competing phases and elements may have used any of our builds. Put on one zero, their energies agreed within 0.13 meV per atom in nine of ten, but about one magnetic run in fifty ended in another state."}, "notes": ["A learned potential took the relaxation's first steps, and DFT finished it. No distortion of lower symmetry was looked for, except any that an order of spins or orbitals brings, so the crystal may be unstable against one.", "The values with spin–orbit coupling rest on a further run, with no atom moved. All the others leave it out.", "The hull is built from a list of measured and predicted phases of these elements, in the same method. Most of those were relaxed by a learned potential and then loosely by DFT, which in a few left the potential's cell as it was.", "In our tests the cohesive energies of 22 transition metals missed by 0.4 eV per atom on average, and a compound carries its elements' errors in proportion.", "The states at the Fermi level are averaged over about 0.1 eV.", "A label such as Cu1 counts that element's sites, in the structure's order.", "The formation energy is relative to fcc Pt, fcc Cu and fcc Au.", "Our list of phases has no other structure of this formula, so none was compared."], "caution": "Some of these results are doubtful; see the notes after them.", "values": {"formation_energy_eV_per_atom": -0.052, "energy_above_hull_meV_per_atom": 38, "cohesive_energy_eV_per_atom": 4.01, "band_gap_eV": 0.0, "states_at_fermi_level_per_eV_per_atom": 0.3, "unenhanced_sommerfeld_coefficient_mJ_per_K2_per_mol_of_atoms": 0.7, "density_g_per_cm3": 16.57, "volume_Å3_per_atom": 15.25, "magnetic_order": "none", "formation_energy_with_spin_orbit_eV_per_atom": -0.051, "band_gap_with_spin_orbit_eV": 0.0, "states_at_fermi_level_with_spin_orbit_per_eV_per_atom": 0.31, "dimensions_of_bonding": 3, "is_polar": false, "nearest_neighbours_Å": {"Pt–Cu": 2.57, "Cu–Au": 2.69}, "neighbours": {"Pt": "7 Cu at 2.57 to 2.86 Å, 1 Pt at 2.68 Å and 4 Au (1 at 2.78, 2 at 2.82 and 1 at 2.83 Å) [cuboctahedron]", "Cu1": "3 Pt (1 at 2.57 and 2 at 2.71 Å), 5 Cu (2 at 2.60, 1 at 2.61 and 2 at 2.93 Å) and 4 Au (1 at 2.70, 2 at 2.74 and 1 at 2.81 Å) [cuboctahedron]", "Cu2": "4 Pt (2 at 2.58 and 2 at 2.86 Å), 4 Cu (1 at 2.58, 1 at 2.61 and 2 at 2.93 Å) and 4 Au (2 at 2.69, 1 at 2.71 and 1 at 2.75 Å) [cuboctahedron]", "Au1": "3 Cu (2 at 2.69 and 1 at 2.81 Å), 8 Au at 2.79 to 3.02 Å and 1 Pt at 2.83 Å", "Au2": "2 Cu at 2.70 and 2.75 Å, 2 Pt at 2.82 Å and 8 Au at 2.85 to 3.02 Å [cuboctahedron]", "Au3": "3 Cu (1 at 2.71 and 2 at 2.74 Å), 1 Pt at 2.78 Å and 8 Au at 2.79 to 2.99 Å [cuboctahedron]"}, "lowest_mixture_of_other_formulas": [{"formula": "PtCu2Au2", "space_group": "I4/mmm", "share_of_atoms": 0.833, "formation_energy_eV_per_atom": -0.108, "structure_is_from": "our own calculations"}, {"formula": "Au", "share_of_atoms": 0.167}], "energy_above_that_mixture_meV_per_atom": 38}, "structure": {"cell": {"a": 12.092, "b": 3.982, "c": 8.548, "beta": 117.19}, "sites": [["Pt", "4i", 0.1235, 0, 0.1005], ["Cu", "4i", 0.2221, 0, 0.8911], ["Cu", "4i", 0.4578, 0, 0.114], ["Au", "4i", 0.0313, 0, 0.3511], ["Au", "4i", 0.2963, 0, 0.6372], ["Au", "4i", 0.3711, 0, 0.3553]], "relaxed_in": "r²SCAN", "before_relaxation": {"source": "a calculated one from the Alexandria database", "space_group": "P-1", "cell": {"a": 4.687, "b": 6.627, "c": 6.832, "alpha": 68.39, "beta": 85.19, "gamma": 74.77}, "sites": [["Pt", "2i", 0.1255, 0.392, 0.3627], ["Cu", "2i", 0.2097, 0.6114, 0.9559], ["Cu", "2i", 0.446, 0.3931, 0.696], ["Au", "2i", 0.0231, 0.1413, 0.7914], ["Au", "2i", 0.2948, 0.8645, 0.5453], ["Au", "2i", 0.3803, 0.1535, 0.1044]]}}, "notes_on_the_results": {"notes": ["The crystal's relaxation moved far from the starting structure.", "The crystal's relaxation began in space group P-1 with 12 atoms in the primitive cell, and ended within 0.03 Å of the higher symmetry of space group C2/m.", "No lower state came from starting with parallel or opposed spins.", "Its electrons could fill whole bands, but these overlap the next by at least 1.34 eV."]}, "run_times": {"relaxation_and_ground_state": ["The learned potential PET-MAD, first guess at the structure, which DFT may not use (12 atoms): 16 s on 4 vCPUs (Intel Xeon).", "r²SCAN single point (12 atoms, 48 k-points, spin-polarised): 27 s on 4 vCPUs (Intel Xeon).", "r²SCAN single point, 13 runs: from 15 s (12 atoms, 210 k-points, light settings) to 91 s (24 atoms, 120 k-points, spin-polarised, light settings) on 16 vCPUs (Intel Xeon), summing to 9.0 min.", "r²SCAN relaxation, 2 runs (12 atoms): 28 s (240 k-points, 6 steps) and 2.5 min (528 k-points, 15 steps) on 16 vCPUs.", "r²SCAN single point with band energies (12 atoms, 280 k-points, bands at 650 k-points): 55 s on 16 vCPUs (Intel Xeon).", "r²SCAN single point with density of states (12 atoms, 120 k-points, 960-point k-mesh for the density of states): 28 s on 16 vCPUs (Intel Xeon).", "r²SCAN+SOC single point with density of states (12 atoms, 120 k-points, 960-point k-mesh for the density of states): 2.9 min on 16 vCPUs (Intel Xeon).", "Together these used 4.4 vCPU-hours."]}}